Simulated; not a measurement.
{"formula": "WOCl4", "space_group": "I4", "property": "relaxed structure and ground state", "method": {"name": "LAK", "program": "VASP 6.6.1", "in_general": "The crystal is relaxed with density functional theory in VASP, a plane-wave PAW code, using LAK, a meta-GGA functional, with spin. DFT starts from a learned potential's guess (PET-MAD or PET-OMat) where that lies near the starting structure, and from the starting structure too where the guess goes far. A few collinear magnetic orders are tried wherever a moment survives, and the relaxation keeps the starting symmetry unless such an order lowers it. All this is at 0 K, for perfectly ordered crystals, without zero-point energy, spin–orbit coupling, a Hubbard U or long-range dispersion forces. VASP gives the energies, forces and stresses, and our own optimiser moves the atoms and the cell, with the stress corrected for the finite cutoff."}, "structure": {"cell": {"a": 8.457, "c": 3.995}, "sites": [["W", "2a", 0, 0, 0], ["O", "2a", 0, 0, 0.4299], ["Cl", "8c", 0.0692, 0.7397, 0.9154]], "relaxed_in": "LAK", "starting_structure": "a measured one from the Crystallography Open Database", "before_relaxation": {"space_group": "I4", "cell": {"a": 8.48, "c": 3.995}, "sites": [["W", "2a", 0, 0, 0], ["O", "2a", 0, 0, 0.455], ["Cl", "8c", 0.0669, 0.7416, 0.9211]]}}, "values": {"volume_Å3_per_atom": 23.81, "density_g_per_cm3": 3.97, "formation_energy_eV_per_atom": -1.492, "band_gap_eV": 2.28, "least_direct_gap_eV": 2.45, "magnetic_order": "none"}, "measured": ["Measured at an unlisted temperature: a = 8.480 Å and c = 3.995 Å (Hess and Hartung, Zeitschrift für anorganische und allgemeine Chemie 344, 157, 1966; COD 1537407). The relaxed volume is 0.5% smaller. In the measured cell, the relaxed fractional coordinates put every atom within 0.07 Å of its measured place."], "notes_on_the_results": {"notes": ["Relaxed WOCl₄: space group I4, 6 atoms in the primitive cell, 23.81 Å³ per atom, 3.97 g/cm³", "Neighbours: W has 2 O at 1.72 and 2.28 Å and 4 Cl at 2.30 Å [WO₂Cl₄ octahedron, uneven bonds, angles 82 to 98°]. O has 2 W at 1.72 and 2.28 Å (180° apart). Cl has 1 W at 2.30 Å. The shortest W–W distance is 3.99 Å.", "The strongest bonds, judged by their lengths, form chains, and the shortest contact between those is Cl–Cl at 3.59 Å.", "Formation energy: −1.492 eV per atom, from bcc W (space group Im-3m), O₂ molecules and Cl₂ molecules.", "Magnetism: no moments survive from a start with parallel spins.", "Band gap (LAK): 2.28 eV, indirect, from a point near k = (0.02, 0.65, 0) to Γ. The least direct gap is 2.45 eV, at a point near k = (0.07, 0.07, 0). Here k is in the reciprocal axes of the conventional cell."]}, "run_times": {"this_calculation": ["VASP, LAK single point (6 atoms, 45 k-points, spin-polarised, light settings): 6.0 min on 4 vCPUs (AMD EPYC).", "The learned potential PET-OMat, finite-difference Hessian to precondition DFT's relaxation, 2 runs (6 atoms): 11 to 15 s each on 4 vCPUs (AMD EPYC).", "VASP, LAK relaxation (6 atoms, 45 k-points, 7 steps): 4.8 min on 4 vCPUs (AMD EPYC).", "VASP, LAK relaxation (6 atoms, 160 k-points, 3 steps): 1.7 min on 16 vCPUs (AMD EPYC).", "VASP, LAK single point with band energies (6 atoms, 81 k-points, bands at 113 k-points): 4.2 min on 4 vCPUs (AMD EPYC).", "Together these used 88 vCPU-minutes."]}}